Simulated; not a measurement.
{"formula": "Y2AuZn", "space_group": "P4/mmm", "property": "orbital make-up of the electronic states", "method": {"name": "r²SCAN, with Löwdin's projections of the states", "program": "our DFT code", "known_error": "In our tests on 61 crystals, our DFT code and VASP agreed within 0.05 eV on a centre and 1 point on a share nine times in ten, but another choice of orbitals often changes a share by 10 to 60% of itself, and typically moves a centre by 0.1 eV, or by 0.3 for an early metal's d and 0.7 for a metal's p."}, "notes": ["Our DFT code projects the states on free atoms' orbitals, made orthogonal by Löwdin's method, and our own script averages over energy, so counts and shares are approximate.", "A shell's centre is the mean energy of the middle 80% of its filled states, over all its element's atoms, and its marks are the means around their 10% and 90% points. Its count includes its share of the bonds, so a formally empty shell has one too.", "In our tests against measurement (in arXiv:1505.05245 and arXiv:2007.11150), r²SCAN put the d states of Zn and Cd 1.6 to 3.2 eV too high.", "Energies are from the Fermi level, and states are counted down to −12 eV, or −17 for Y 4d and Zn 3d. A shell may have gaps between its marks, so its centre is a mean and needn't be a level. Weight in a distant band can pull a mark far out, and the centre too.", "Densities of states are of both spins, and are converged to about 5%, except beside narrow peaks and in dips. Those at the Fermi level are averaged over about 0.1 eV, so beside a steep edge they take in its tail.", "The rest of the states lies in shells that aren't named, such as most elements' outer s, or in no orbital, as between the atoms. Most metals' empty p shells aren't projected on, so their neighbours' counts and shares take in part of that weight.", "The d shell of Y is wide enough to take in part of the neighbours' states, so its weight in the filled states and at the Fermi level can be too high.", "These states are calculated without spin–orbit coupling, which would split Au 5d."], "values": {"filled_shells": {"Y 4d": {"electrons_per_atom": 2.3, "centre_eV": -2.2, "lower_mark_eV": -5.4, "upper_mark_eV": -0.3}, "Au 5d": {"electrons_per_atom": 9.6, "centre_eV": -5.14, "lower_mark_eV": -5.7, "upper_mark_eV": -4.3}, "Zn 3d": {"electrons_per_atom": 9.9, "centre_eV": -7.27, "lower_mark_eV": -7.3, "upper_mark_eV": -7.2}}, "states_at_the_fermi_level_per_eV_per_atom": 0.58, "mean_states_per_eV_per_atom_in_ranges_from_the_fermi_level": {"−1.5 to 0 eV": 0.6, "−0.3 to 0 eV": 0.53, "0 to 0.3 eV": 0.67, "0 to 1.5 eV": 0.78}, "shares_at_the_fermi_level_percent": {"Y 4d": 66, "Au 5d": 3, "Zn 3d": 1, "the rest": 31}, "states_at_the_fermi_level_per_eV_per_atom_of_its_element": {"Y 4d": 0.77, "Au 5d": 0.065, "Zn 3d": 0.013}}, "structure": {"cell": {"a": 3.594, "c": 7.053}, "sites": [["Y", "2g", 0, 0, 0.2507], ["Au", "1c", 0.5, 0.5, 0], ["Zn", "1d", 0.5, 0.5, 0.5]], "relaxed_in": "r²SCAN", "starting_structure": "a calculated one from the Open Quantum Materials Database"}, "ground_state": {"method": "r²SCAN", "program": "our DFT code", "energy_above_hull_meV_per_atom": 16, "magnetic_order": "none"}, "notes_on_the_results": {"notes": ["Within 1.5 eV of the Fermi level the density of states, per eV and atom and averaged over about 0.1 eV, is highest (1.27) at +1.45 eV. Within 1.5 eV of the Fermi level it is lowest (0.34) at +1.00 eV."]}, "run_times": {"this_property": ["Our DFT code, r²SCAN single point with density of states (4 atoms, 500 k-points, 3,240-point k-mesh for the density of states): 20 s on 4 vCPUs (AMD EPYC)."]}}